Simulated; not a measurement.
{"formula": "ZnSc2S4", "space_group": "Fd-3m", "property": "relaxed structure and ground state", "method": {"name": "PBE0", "program": "dft", "in_general": "The crystal is relaxed with density functional theory in a plane-wave PAW code, using PBE0, a hybrid functional with a quarter of exact exchange, with spin. DFT starts from a learned potential's guess (PET-MAD or PET-OMat) where that lies near the starting structure, and from the starting structure too where the guess goes far. A few collinear magnetic orders are tried wherever a moment survives, and the relaxation keeps the starting symmetry unless such an order lowers it. All this is at 0 K, for perfectly ordered crystals, without zero-point energy, spin–orbit coupling, a Hubbard U or long-range dispersion forces. Here r²SCAN relaxes each crystal first and searches its magnetic orders. PBE0 then relaxes it again on a coarser k-mesh, and its energy is corrected to the usual mesh by the change that r²SCAN shows between the two. In HSE06, where we tested it, that leaves an error of about 2 meV per atom in an insulator, and up to 20 in a metal. Where both functionals give a crystal no moments and a gap of over 0.15 eV, and r²SCAN shows that the coarser mesh displaces its structure, that is corrected in the same way.", "caveats": ["PBE0 is meant for wide gaps. In our tests, those that it put under 5 eV were 0.5 eV too wide on average, though ZnO's and AgCl's were a little too narrow."]}, "structure": {"origin_choice": 2, "cell": {"a": 10.504}, "sites": [["Zn", "8a", 0.125, 0.125, 0.125], ["Sc", "16d", 0.5, 0.5, 0.5], ["S", "32e", 0.2552, 0.2552, 0.2552]], "relaxed_in": "PBE0", "starting_structure": "a calculated one from the Materials Project", "before_relaxation": {"space_group": "Fd-3m", "origin_choice": 2, "cell": {"a": 10.5}, "sites": [["Zn", "8a", 0.125, 0.125, 0.125], ["Sc", "16d", 0.5, 0.5, 0.5], ["S", "32e", 0.2544, 0.2544, 0.2544]]}}, "values": {"volume_Å3_per_atom": 20.7, "density_g_per_cm3": 3.25, "formation_energy_eV_per_atom": -1.824, "band_gap_eV": 2.26, "least_direct_gap_eV": 2.26, "magnetic_order": "none"}, "notes_on_the_results": {"notes": ["Relaxed ZnSc₂S₄: space group Fd-3m, 14 atoms in the primitive cell, 20.70 Å³ per atom, 3.25 g/cm³", "Neighbours: Zn has 4 S at 2.37 Å [ZnS₄ tetrahedron]. Sc has 6 S at 2.57 Å [ScS₆ octahedron]. S has 1 Zn at 2.37 Å and 3 Sc at 2.57 Å. The shortest Sc–Sc distance is 3.71 Å.", "Formation energy: −1.824 eV per atom, from hcp Zn (space group P6_3/mmc), hcp Sc (space group P6_3/mmc, ferromagnetic in the lowest state that our search found in PBE0, unlike the real metal) and orthorhombic S₈ (space group Fddd).", "Magnetism: no moments.", "r²SCAN had relaxed the crystal to 20.62 Å³ per atom.", "Band gap (PBE0): 2.26 eV, direct, at Γ. On this structure r²SCAN's gap is 0.96 eV, and direct. PBE0 is meant for wide gaps. In our tests, those that it put under 5 eV were 0.5 eV too wide on average, though ZnO's and AgCl's were a little too narrow."]}, "run_times": {"this_calculation": ["r²SCAN single point, 5 runs (14 atoms): from 5 s (3×3×3 k-mesh) to 8 s (3×3×3 k-mesh, spin-polarised) on 4 vCPUs (AMD EPYC), summing to 33 s.", "r²SCAN relaxation (14 atoms, 4×4×4 k-mesh, 3 steps): 9 s on 4 vCPUs (AMD EPYC).", "PBE0 relaxation (14 atoms, 3×3×3 k-mesh, 5 steps): 84 s on 16 vCPUs (Intel Xeon).", "r²SCAN single point with band energies, 2 runs (14 atoms, 5×5×5 k-mesh): 5 s (bands at 2 k-points) and 8 s (bands at 32 k-points) on 4 vCPUs (AMD EPYC).", "PBE0 single point (14 atoms, 4×4×4 k-mesh): 22 s on 16 vCPUs (Intel Xeon).", "Together these used 32 vCPU-minutes."]}}